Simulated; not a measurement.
{"formula": "ThRh3", "space_group": "Pm-3m", "property": "relaxed structure and ground state", "method": {"name": "r²SCAN-L", "program": "VASP 6.6.1", "in_general": "The crystal is relaxed with density functional theory in VASP, a plane-wave PAW code, using r²SCAN-L, a meta-GGA functional that takes the density's Laplacian in place of the orbitals' kinetic energy, with spin. DFT starts from a learned potential's guess (PET-MAD or PET-OMat) where that lies near the starting structure, and from the starting structure too where the guess goes far. A few collinear magnetic orders are tried wherever a moment survives, and the relaxation keeps the starting symmetry unless such an order lowers it. All this is at 0 K, for perfectly ordered crystals, without zero-point energy, spin–orbit coupling, a Hubbard U or long-range dispersion forces. VASP gives the energies, forces and stresses, and our own optimiser moves the atoms and the cell, with the stress corrected for the finite cutoff. With moments it converges badly in VASP at these settings. In our tests on 16 small magnets a tenth of its runs failed, and only four crystals had a result after four or more hours on 16 CPUs. Four elements that it doesn't take here converged in it to energies that seem too low by over 0.1 eV per atom, and a compound could do the same.", "caveats": ["In our tests this functional took one or more elements, which it isn't run on, to energies that seem too low by over 0.1 eV per atom. A compound could do the same."]}, "notes": ["Thorium has no stable isotope, so this crystal is radioactive."], "values": {"volume_Å3_per_atom": 17.66, "density_g_per_cm3": 12.71, "formation_energy_eV_per_atom": -0.708, "band_gap_eV": 0.0, "magnetic_order": "none"}, "structure": {"cell": {"a": 4.134}, "sites": [["Th", "1a", 0, 0, 0], ["Rh", "3c", 0, 0.5, 0.5]], "relaxed_in": "r²SCAN-L", "starting_structure": "a measured one from the Crystallography Open Database", "before_relaxation": {"space_group": "Pm-3m", "cell": {"a": 4.146}, "sites": [["Th", "1a", 0, 0, 0], ["Rh", "3c", 0, 0.5, 0.5]]}}, "measured": ["Measured at an unlisted temperature: a = 4.146 Å (Murabayashi and Kleykamp, Journal of the Less-Common Metals 39, 235, 1975; COD 1522560). The relaxed volume is 0.9% smaller."], "notes_on_the_results": {"notes": ["Relaxed ThRh₃: space group Pm-3m, 4 atoms in the primitive cell, 17.66 Å³ per atom, 12.71 g/cm³", "Neighbours: Th has 12 Rh at 2.92 Å [cuboctahedron]. Rh has 4 Th at 2.92 Å and 8 Rh at 2.92 Å [cuboctahedron].", "Formation energy: −0.708 eV per atom, from fcc Th (space group Fm-3m) and fcc Rh (space group Fm-3m).", "Magnetism: no moments. No lower state came from starting with parallel or opposed spins.", "Band gap (r²SCAN-L): none, so it is a metal. The density of states at the Fermi level, averaged over about 0.1 eV, is 0.88 per eV per atom."]}, "run_times": {"this_calculation": ["VASP, r²SCAN-L single point, 8 runs (light settings): from 68 s (4 atoms, 500 k-points) to 7.4 min (8 atoms, 6×6×6 k-mesh, spin-polarised) on 4 vCPUs (AMD EPYC), summing to 30 min.", "The learned potential PET-OMat, finite-difference Hessian to precondition DFT's relaxation, 2 runs (4 atoms): 8 to 9 s each on 4 vCPUs.", "VASP, r²SCAN-L relaxation (4 atoms, 250 k-points, 3 steps): 2.9 min on 4 vCPUs (AMD EPYC).", "VASP, r²SCAN-L relaxation (4 atoms, 1,458 k-points, 3 steps): 2.2 min on 16 vCPUs (Intel Xeon).", "VASP, r²SCAN-L single point with band energies (4 atoms, 686 k-points, bands at 78 k-points): 2.6 min on 4 vCPUs (AMD EPYC).", "Together these used 3.0 vCPU-hours."]}}